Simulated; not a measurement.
{"formula": "PtGe3P2", "space_group": "P1", "property": "effective masses", "method": {"name": "r²SCAN without spin–orbit coupling or phonons, as the bare bands' conductivity masses, averaged over each edge's carriers at 300 K", "program": "The DFT code and BoltzTraP2 26.3.1"}, "notes": ["A carrier's mass is the harmonic mean over directions.", "The distance to the next band is the least at one k-point, among the states within 0.1 eV of the edge.", "Coordinates of k are in the reciprocal axes of the conventional cell."], "caution": "Some of these results are doubtful; see the notes after them.", "values": {"electron_mass_mₑ": 0.22, "electron_masses_by_direction_mₑ": {"at 11° from [1−1−1]": 0.12, "at 12° from [1−11]": 0.24, "at 12° from [110]": 1.3}, "electron_density_of_states_mass_mₑ": 0.32, "effective_density_of_conduction_states_at_300_K_per_cm3": 4.6e+18, "conduction_bottom_at": "Γ", "distance_to_the_next_conduction_band_eV": 0.96, "hole_mass_mₑ": 0.3, "hole_masses_by_direction_mₑ": {"at 23° from [101]": 0.14, "at 16° from [11−1]": 0.6, "at 21° from [1−1−1]": 0.8}, "hole_density_of_states_mass_mₑ": 0.61, "effective_density_of_valence_states_at_300_K_per_cm3": 1.2e+19, "valence_top_at": "near k = (−0.59, 0.33, 0.2)", "distance_to_the_next_valence_band_eV": 0.25}, "structure": {"cell": {"a": 5.017, "b": 5.652, "c": 8.308, "alpha": 91.63, "beta": 93.28, "gamma": 108.49}, "sites": [["Pt", "1a", 0, 0, 0], ["Pt", "1a", 0.1477, 0.2831, 0.4434], ["Ge", "1a", 0.2032, 0.7261, 0.8415], ["Ge", "1a", 0.3245, 0.0293, 0.2495], ["Ge", "1a", 0.5024, 0.2961, 0.6769], ["Ge", "1a", 0.7044, 0.6121, 0.1135], ["Ge", "1a", 0.8173, 0.8826, 0.5189], ["Ge", "1a", 0.8197, 0.2447, 0.1978], ["P", "1a", 0.3332, 0.3879, 0.9247], ["P", "1a", 0.4353, 0.6684, 0.3334], ["P", "1a", 0.6516, 0.968, 0.7687], ["P", "1a", 0.9486, 0.5424, 0.6035]], "relaxed_in": "r²SCAN", "starting_structure": "a calculated one from the Alexandria database"}, "ground_state": {"method": "r²SCAN", "program": "dft", "energy_above_hull_meV_per_atom": 81, "magnetic_order": "none"}, "notes_on_the_results": {"notes": ["The gap of these bands, 0.18 eV, is well under HSE06's with spin–orbit coupling, 0.43, so a light band's mass is probably too light.", "The remaining notes are on the crystal's structure and ground state.", "In r²SCAN, a gap as narrow as this crystal's is often half the real one, or less."], "on_the_method": {"known_error": "These bands' gap is far from HSE06's, which our tests don't cover, and a light band's mass can then be off by a factor of two or more."}}, "run_times": {"this_property": ["r²SCAN single point with band energies, 5 runs (12 atoms, 108 k-points): from 18 s (bands at 127 k-points) to 31 s (bands at 296 k-points) on 16 vCPUs (AMD EPYC), summing to 2.0 min.", "r²SCAN single point with band energies (12 atoms, 108 k-points, bands at 1 k-point): 45 s on 4 vCPUs (AMD EPYC).", "BoltzTraP2, band interpolation and Boltzmann transport (12 atoms, 3 bands, 645 irreducible k-points): 8 s on 4 vCPUs (Intel Xeon).", "Together these used 36 vCPU-minutes."]}}